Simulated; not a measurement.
{"formula": "TlTcH2Cl8", "space_group": "C2/m", "property": "band gap and magnetic moments under pressure", "method": {"name": "r²SCAN+rVV10, from cells of slightly less and more volume with the shape and atoms relaxed, at 0 K", "program": "dft", "known_error": "In our tests of r²SCAN on nine mostly stiff crystals without moments, the gap's dE/d ln V was on average 1.0 eV from the measured one and its dE/dP 7 meV per GPa, though a soft crystal's error per GPa can be many times that, and those tests say nothing of a magnet's slopes."}, "notes": ["Its molecules, chains or layers are only weakly bound to one another, so the modulus, and any slope per GPa, is rough.", "The slopes leave out spin–orbit coupling, which can change them.", "The remaining notes are on the crystal's structure and ground state.", "Without a U, the gap in r²SCAN+rVV10 of a compound with moments on an open d shell can be several times too narrow.", "r²SCAN+rVV10 can choose the wrong magnetic order, or give one to a crystal that really has none."], "caution": "Some of these results are doubtful; see the notes after them.", "values": {"gap_slope_with_pressure_meV_per_GPa": -52.0, "gap_slope_with_log_volume_eV": 0.59, "least_direct_gap_slope_with_log_volume_eV": 0.25, "log_moment_slope_with_log_volume": 0.17, "hydrostatic_bulk_modulus_GPa": 11.4}, "structure": {"cell": {"a": 10.042, "b": 7.267, "c": 7.726, "beta": 94.74}, "sites": [["Tl", "2a", 0, 0, 0], ["Tc", "2c", 0, 0, 0.5], ["H", "4i", 0.2739, 0, 0.7918], ["Cl", "4i", 0.2339, 0, 0.5254], ["Cl", "4i", 0.2968, 0, 0.9643], ["Cl", "8j", -0.0007, 0.2283, 0.2849]], "relaxed_in": "r²SCAN+rVV10", "starting_structure": "a calculated one from the Alexandria database"}, "ground_state": {"method": "r²SCAN+rVV10", "program": "dft", "energy_above_hull_meV_per_atom": 35, "band_gap_eV": 0.22, "band_gap_with_spin_orbit_eV": 0.22, "magnetic_order": "antiferromagnetic"}, "notes_on_the_results": {"notes": ["With 1% less and more volume (steps of 0.01 in ln V), and the shape and atoms relaxed, in the same magnetic order, the pressure changes by +0.12 and −0.11 GPa, which is a bulk modulus of 11.4 GPa. Each 1% of volume changes a by 0.31%, b by 0.60% and c by 0.09%, and the angles too.", "The r²SCAN+rVV10 gap changes by −6 meV when squeezed and by +6 meV when stretched, so dE/d ln V is 0.59 eV and dE/dP is −52.0 meV per GPa.", "The least direct gap changes by −3 meV when squeezed and by +2 meV when stretched, so its dE/d ln V is 0.25 eV and its dE/dP is −22.1 meV per GPa.", "The integral of the spin density's size, which is 0.27 μB per atom, changes by −0.17% when squeezed and by +0.16% when stretched, so d ln m/d ln V is 0.17.", "A slope of under 1 eV in the volume is within the method's error, so even its sign is unsure."]}, "run_times": {"this_property": ["r²SCAN+rVV10 relaxation in a fixed cell, 9 runs (24 atoms, 72 k-points, spin-polarised): from 19 s (1 step) to 87 s (4 steps) on 16 vCPUs (Intel Xeon), summing to 7.1 min.", "r²SCAN+rVV10 single point with band energies, 3 runs (24 atoms, 72 k-points, bands at 98 k-points, spin-polarised): 44 to 56 s each on 16 vCPUs (Intel Xeon), summing to 2.5 min.", "Together these used 2.6 vCPU-hours."]}}